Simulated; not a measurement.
{"property": "formation energy and charge levels of a defect in a 2D semiconductor or insulator", "host": "monolayer ZrSe₂ (1T)", "formula": "ZrSe2", "defect": "an adatom of Hf", "symbol": "Hf_ad", "series": ["Adatoms on monolayer ZrSe₂, with what is put in changing", "Monolayers with Hf as an adatom, with the host changing"], "method": "Plane-wave PAW DFT in our DFT code, on a free-standing monolayer that repeats only in its plane, with no symmetry and no vibrations. r²SCAN+rVV10 made 100 rough relaxations in a cell of 36 sites at one k-point, from different sites, remade bonds, random moves and net spins, and from the lowest neutral shapes among 120 relaxations in a learned potential. The search had no starts from the learned potential PET-MAD. In 3,051 other cases its starts gave a neutral form over 0.1 eV (4% of a typical gap) below the other first starts' in 1.0%, and such a form of another defect in 2.4%. That test covered only neutral states. r²SCAN+rVV10 relaxed the lowest few at each charge in the main cell of 108 sites at Γ, and HSE06, which has no dispersion here, relaxed the lowest few of those, and each charge's shape at the next. r²SCAN+rVV10 also tried HSE06's lowest. rev-vdW-DF2 relaxed only r²SCAN+rVV10's lowest, or failing that HSE06's. Each of these three functionals has its own lattice, which is held. Forces were brought under 0.025 eV/Å. The charges from −2 to +2 were tried. The screened hybrid is a single point on HSE06's structure. It is r²SCAN with a share of exact exchange that follows the sheet's calculated screening, from 7% at short range to 100% at long range. Spin–orbit coupling is only in the values that name it, which are single points with any moment along the normal. Each listed charge's lowest state in the main cell was tested by our DFT code's search for lower electronic states. A charged cell is corrected to a lone defect by our own form of the dielectric-slab correction (after Komsa and others, Phys. Rev. X 4, 031044), with r²SCAN+rVV10's static polarisabilities and the far atoms' potentials.", "lab_check_and_known_error": "This kind missed its lab check for levels, sites and ionisation energies, and passed it for the type of doping. The levels were measured by tunnelling in Mo and W dichalcogenides on substrates, while these sheets are free, and are themselves uncertain by 0.1 to 0.35 eV. With spin–orbit shifts added, HSE06's one-electron levels missed 21 measured depths by 0.30 eV on average (14% of the gap, against a mark of 10%), mostly by being shallower, and ordered 87% of clearly different pairs rightly. Its charge transition levels missed 12 by 0.29 eV (15%), the screened hybrid's by 0.27 (14%), and both ordered only 55% rightly. HSE06 had the measured type of doping in 24 of 26 cases, and the site, shape or spin in 10 of 14, some of them measured on thicker crystals, and two hosts' ionisation energies missed by 3% on average. Before doubtful measurements were set aside those were 25 of 29, 10 of 15 and, for three hosts, 6%. No formation energy was checked against a measurement. In r²SCAN+rVV10, and mostly in Mo and W dichalcogenides, a cell about twice as large moved formation energies and levels by 0.02 eV on average (under 1% of the mean energy or gap), though a shallow carrier's can move by 0.2. In that functional VASP repeated 49 formation energies to 0.02 eV on average (0.7% of their mean size), and 99 levels to under 0.01 eV (0.3% of the gap). In 59 cases from across this kind, a search with three times the starts found an HSE06 state that was over 0.1 eV lower (4% of a typical gap) at 10 of 195 charges, by up to 0.85 eV, though at none in a Mo or W dichalcogenide.", "definitions": "A defect counts as named while its guests stay near their sites and no other atom leaves its own by most of a bond. Other defects of the same atoms, such as swaps, weren't searched in full. Charge transition levels are thermodynamic, between the lowest shapes and spins found at each charge, and include the weakly screened energy of charging a sheet in vacuum. Of the band gaps, only the screened hybrid's and G₀W₀'s have that energy too, so a level just beyond another method's edge (a negative depth) can be inside a free sheet's gap. The screened hybrid's depths can be a few tenths of an eV too large, as its gap is mostly wider than G₀W₀'s and lacks spin–orbit coupling. A substrate or a dielectric would narrow the gap, and make donors and acceptors shallower. A carrier spreads over the cell if its mean weight on the outer half of the atoms is over 60% of that on all. A charge that is only such a carrier isn't counted, and a method that doesn't hold a charge has no value for its levels. A defect that is positive at mid-gap acts as a donor, and one that is negative as an acceptor, while a neutral one may still be a deep trap. There two charges are given where a level lies within 0.1 eV, and a neutral defect's spread carrier counts as given up. The screening length is 2π times the in-plane polarisability. One-electron levels are Kohn–Sham eigenvalues above that method's valence band, aligned by the far atoms with no charge correction. They're among the ten bands on either side of the last filled one, less those that spread over the cell. Without spin or spin–orbit coupling each holds two electrons. HSE06's solid reservoirs have r²SCAN+rVV10's cells, which are scaled to its own minimum unless they hold layers, chains or molecules. In a limit that is rich in one of the host's elements, the monolayer sets the other's, and no further compound is considered. A method in which the monolayer is unstable against its elements has no such limits. Heights count from the bent sheet, and nearest atoms are in Å from the defect's middle, with z along the normal. Moments are Hirshfeld's. A small v is a vacancy.", "notes": ["The charge +3 wasn't tried, and may be stable too.", "In HSE06 and the screened hybrid the charge +1 is stable over less than 0.15 eV, which is within the method's error.", "In HSE06 the charge -1 is stable over less than 0.15 eV, which is within the method's error."], "host_values": {"lattice_constants_Å": {"HSE06": [3.792], "r²SCAN+rVV10": [3.793], "rev-vdW-DF2": [3.777]}, "bonds_in_HSE06_Å": {"Zr–Se": [2.69]}, "band_gap_eV": {"HSE06": 1.21, "screened hybrid": 1.82, "r²SCAN+rVV10": 0.84, "rev-vdW-DF2": 0.46, "r²SCAN+rVV10 with spin–orbit coupling": 0.69, "G₀W₀ from r²SCAN, on HSE06's structure": 1.74}, "valence_band_from_the_vacuum_eV": {"HSE06": -6.18, "screened hybrid": -6.5, "r²SCAN+rVV10": -5.99, "rev-vdW-DF2": -5.76, "r²SCAN+rVV10 with spin–orbit coupling": -5.83}, "static_screening_length_in_r²SCAN+rVV10_Å": 169.1, "carriers_trapped_by_the_perfect_sheet": {"about": "In the same cells and methods, the sheet with no defect was searched for a pair of holes or of electrons that traps itself, from joined atoms and broken bonds, and in HSE06 for a single carrier, from a few distortions. A positive depth means that they are lower trapped than in the band, and a negative one that the state is metastable. No barrier to trapping was calculated, and none of this was checked against a measurement.", "states": [{"carriers": "two holes", "structure_in_HSE06": "Of the host's atoms, these have drawn together: Se–Se from 3.79 to 2.39 Å. Of the host's atoms, these have drawn apart: Se–Zr from 2.69 to 3.69 Å (×2). The sheet bends by 0.3 Å across the cell.", "transition": "(+2/0)", "above_the_valence_band_eV": {"HSE06": -0.48, "screened hybrid": -0.25, "r²SCAN+rVV10": -0.73}}]}, "formation_energy_eV_per_formula_unit": {"HSE06": -4.71, "r²SCAN+rVV10": -4.49, "rev-vdW-DF2": -3.9}}, "formation_energy_when_neutral_eV": {"caution": "Some of these results are doubtful; see the notes after them.", "from hcp Hf": {"HSE06": 1.31, "r²SCAN+rVV10": 1.3, "rev-vdW-DF2": 0.97}, "notes_on_the_results": {"caution": ["The defect overlaps its images, so this value depends on the cell's size. In r²SCAN+rVV10 it moves by +0.21 eV from Γ to the zone's boundary."]}}, "energy_released_as_the_free_neutral_atom_joins_the_sheet_eV": {"HSE06": 4.8, "r²SCAN+rVV10": 5.38, "rev-vdW-DF2": 5.51}, "charge_with_the_Fermi_level_at_mid_gap": {"HSE06": "+2 or +1", "screened hybrid": "+2 or 0", "r²SCAN+rVV10": "+2 or +1 or 0", "rev-vdW-DF2": "+1 or 0"}, "charges_stable_within_the_gap": {"HSE06": [2, 1, 0, -1], "screened hybrid": [2, 1, 0, -1, -2]}, "charge_transition_levels": [{"transition": "(+2/+1)", "caution": "Some of these results are doubtful; see the notes after them.", "from_the_vacuum_eV": {"HSE06": -5.54, "screened hybrid": -5.55, "r²SCAN+rVV10": -5.59, "rev-vdW-DF2": -5.74, "r²SCAN+rVV10 with spin–orbit coupling": -5.58}, "above_the_valence_band_eV": {"HSE06": 0.64, "screened hybrid": 0.94, "r²SCAN+rVV10": 0.4, "rev-vdW-DF2": 0.02, "r²SCAN+rVV10 with spin–orbit coupling": 0.25}, "below_the_conduction_band_eV": {"HSE06": 0.56, "screened hybrid": 0.88, "r²SCAN+rVV10": 0.44, "rev-vdW-DF2": 0.43, "r²SCAN+rVV10 with spin–orbit coupling": 0.44}, "notes_on_the_results": {"caution": ["In rev-vdW-DF2 a carrier spreads over the cell, unlike in HSE06."]}}, {"transition": "(+1/0)", "caution": "Some of these results are doubtful; see the notes after them.", "from_the_vacuum_eV": {"HSE06": -5.42, "screened hybrid": -5.5, "r²SCAN+rVV10": -5.47, "rev-vdW-DF2": -5.48, "r²SCAN+rVV10 with spin–orbit coupling": -5.46}, "above_the_valence_band_eV": {"HSE06": 0.76, "screened hybrid": 1.0, "r²SCAN+rVV10": 0.52, "rev-vdW-DF2": 0.28, "r²SCAN+rVV10 with spin–orbit coupling": 0.38}, "below_the_conduction_band_eV": {"HSE06": 0.45, "screened hybrid": 0.82, "r²SCAN+rVV10": 0.33, "rev-vdW-DF2": 0.18, "r²SCAN+rVV10 with spin–orbit coupling": 0.31}, "notes_on_the_results": {"caution": ["In rev-vdW-DF2 a carrier spreads over the cell, unlike in HSE06."]}}, {"transition": "(0/-1)", "from_the_vacuum_eV": {"HSE06": -5.11, "screened hybrid": -5.11, "r²SCAN+rVV10": -5.16, "rev-vdW-DF2": -5.28, "r²SCAN+rVV10 with spin–orbit coupling": -5.15}, "above_the_valence_band_eV": {"HSE06": 1.07, "screened hybrid": 1.39, "r²SCAN+rVV10": 0.83, "rev-vdW-DF2": 0.48, "r²SCAN+rVV10 with spin–orbit coupling": 0.68}, "below_the_conduction_band_eV": {"HSE06": 0.13, "screened hybrid": 0.44, "r²SCAN+rVV10": 0.01, "rev-vdW-DF2": -0.02, "r²SCAN+rVV10 with spin–orbit coupling": 0.0}}, {"transition": "(-1/-2)", "from_the_vacuum_eV": {"HSE06": -4.87, "screened hybrid": -4.89, "r²SCAN+rVV10": -4.91, "rev-vdW-DF2": -5.02, "r²SCAN+rVV10 with spin–orbit coupling": -4.9}, "above_the_valence_band_eV": {"HSE06": 1.31, "screened hybrid": 1.61, "r²SCAN+rVV10": 1.08, "rev-vdW-DF2": 0.74, "r²SCAN+rVV10 with spin–orbit coupling": 0.93}, "below_the_conduction_band_eV": {"HSE06": -0.1, "screened hybrid": 0.21, "r²SCAN+rVV10": -0.24, "rev-vdW-DF2": -0.28, "r²SCAN+rVV10 with spin–orbit coupling": -0.24}}], "agreement_of_the_methods": "HSE06, r²SCAN+rVV10 and rev-vdW-DF2 agree on the sign of the formation energy from the elements, and span 0.34 eV, or 26% of the largest. HSE06, screened hybrid, r²SCAN+rVV10 and rev-vdW-DF2 disagree on its charge at mid-gap, though a level lies close to there. From the vacuum, the 4 functionals' (+2/+1) levels span 0.20 eV, or 17% of HSE06's gap. From the vacuum, the 4 functionals' (+1/0) levels span 0.08 eV, or 7% of HSE06's gap. From the vacuum, the 4 functionals' (0/-1) levels span 0.17 eV, or 14% of HSE06's gap. From the vacuum, the 4 functionals' (-1/-2) levels span 0.15 eV, or 12% of HSE06's gap.", "states": [{"charge": 2, "method": "HSE06", "net_spin_μB": 2, "structure": "One Hf lies 0.25 Å beyond the sheet's outer plane of atoms, in line with a site of Se on the sheet's far side along the normal, with 4 Se at 2.49 (×3) and 2.72 Å and 3 Zr at 3.13 Å. The sheet bends by 0.3 Å across the cell.", "largest_moments_μB": ["Hf 0.46", "Zr 0.24", "Zr 0.24", "Zr 0.24", "Zr 0.06", "Se 0.06", "Zr 0.06"], "Bader_charges_e": ["Hf +1.66"], "one_electron_levels_in_the_gap_eV": {"HSE06": ["0.56 (×2): up, filled, 48% on Se, 37% on Zr, 15% on Hf"], "r²SCAN+rVV10 with spin–orbit coupling": ["0.30: filled", "0.37: filled"]}, "charge_correction_eV": 1.81, "nearest_atoms": ["Hf 0.00 0.00 2.08", "Se 2.16 1.24 1.93", "Se 0.01 -2.49 1.93", "Se -2.16 1.25 1.92", "Se 0.00 0.00 -0.64", "Zr 2.19 -1.27 0.24", "Zr 0.00 2.53 0.24", "Zr -2.19 -1.26 0.24"], "next_states_found": [{"higher_by_eV": {"HSE06": 0.07}, "net_spin_μB": 0, "structure": "One Hf lies 0.26 Å beyond the sheet's outer plane of atoms, in line with a site of Se on the sheet's far side along the normal, with 4 Se at 2.49 (×3) and 2.72 Å and 3 Zr at 3.09 (×2) and 3.25 Å. The sheet bends by 0.3 Å across the cell. Its moments are opposed (a broken-symmetry state), so this isn't a true gap between multiplets."}, {"higher_by_eV": {"HSE06": 0.17}, "net_spin_μB": 0, "structure": "One Hf lies 1.16 Å beyond the sheet's outer plane of atoms, in line with a site of Zr along the normal, with 3 Se at 2.51 Å and 1 Zr at 2.80 Å."}]}, {"charge": 1, "method": "HSE06", "net_spin_μB": 1, "structure": "One Hf lies 0.27 Å beyond the sheet's outer plane of atoms, in line with a site of Se on the sheet's far side along the normal, with 4 Se at 2.50 (×3) and 2.74 Å and 3 Zr at 3.06 and 3.11 (×2) Å. The sheet bends by 0.3 Å across the cell.", "largest_moments_μB": ["Zr 0.26", "Zr 0.26", "Hf 0.24", "Zr -0.16", "Zr 0.08"], "Bader_charges_e": ["Hf +1.60"], "one_electron_levels_in_the_gap_eV": {"HSE06": ["0.49: up, filled, 48% on Se, 38% on Zr, 14% on Hf", "0.67: up, filled, 45% on Zr, 40% on Se, 15% on Hf", "0.68: down, filled, 46% on Zr, 40% on Se, 14% on Hf"], "r²SCAN+rVV10 with spin–orbit coupling": ["0.31: filled", "0.44: filled", "0.51: filled"]}, "charge_correction_eV": 0.51, "nearest_atoms": ["Hf 0.00 0.00 2.10", "Se -2.16 1.25 1.93", "Se 2.17 1.23 1.92", "Se 0.02 -2.50 1.92", "Se 0.00 0.00 -0.64", "Zr 2.16 -1.24 0.31", "Zr -2.19 -1.24 0.26", "Zr -0.02 2.51 0.26"], "next_states_found": [{"higher_by_eV": {"HSE06": 0.05}, "net_spin_μB": 1, "structure": "One Hf lies 0.90 Å beyond the sheet's outer plane of atoms, in line with a site of Se on the sheet's far side along the normal, with 3 Se at 2.48 (×2) and 2.50 Å and 3 Zr at 3.17 (×2) and 3.51 Å."}, {"higher_by_eV": {"HSE06": 0.05}, "net_spin_μB": 3, "structure": "One Hf lies 0.21 Å beyond the sheet's outer plane of atoms, in line with a site of Se on the sheet's far side along the normal, with 4 Se at 2.49 (×3) and 2.70 Å and 3 Zr at 3.11 Å. The sheet bends by 0.3 Å across the cell."}]}, {"charge": 0, "method": "HSE06", "net_spin_μB": 2, "structure": "One Hf lies 0.86 Å beyond the sheet's outer plane of atoms, in line with a site of Se on the sheet's far side along the normal, with 3 Se at 2.50 Å and 3 Zr at 3.18 Å.", "largest_moments_μB": ["Hf 0.39", "Zr 0.27", "Zr 0.27", "Zr 0.27", "Zr 0.07", "Zr 0.07", "Zr 0.07"], "Bader_charges_e": ["Hf +1.36"], "one_electron_levels_in_the_gap_eV": {"HSE06": ["0.12: up, filled, 39% on Se, 37% on Zr, 24% on Hf", "0.43 (×2): up, filled, 45% on Zr, 39% on Se, 16% on Hf", "0.28: down, filled, 35% on Se, 33% on Zr, 31% on Hf", "1.11 (×2): down, empty, 58% on Zr, 36% on Se, 6% on Hf"], "r²SCAN+rVV10 with spin–orbit coupling": ["0.03 (×2): filled", "0.26 (×2): filled", "0.60 (×2): empty"]}, "nearest_atoms": ["Hf 0.00 0.00 2.49", "Se 2.08 1.20 1.78", "Se 0.00 -2.40 1.78", "Se -2.08 1.20 1.78", "Zr 1.81 -1.04 0.09", "Zr 0.00 2.08 0.09", "Zr -1.80 -1.04 0.09", "Se 0.00 0.00 -1.61"], "next_states_found": [{"higher_by_eV": {"HSE06": 0.08}, "net_spin_μB": 0, "structure": "One Hf lies 0.88 Å beyond the sheet's outer plane of atoms, in line with a site of Se on the sheet's far side along the normal, with 3 Se at 2.49 Å and 3 Zr at 3.12 (×2) and 3.38 Å. Its moments are opposed (a broken-symmetry state), so this isn't a true gap between multiplets."}, {"higher_by_eV": {"HSE06": 0.1}, "net_spin_μB": 0, "structure": "One Hf lies 0.31 Å beyond the sheet's outer plane of atoms, in line with a site of Se on the sheet's far side along the normal, with 4 Se at 2.51 (×3) and 2.76 Å and 3 Zr at 3.08 Å. The sheet bends by 0.3 Å across the cell."}]}, {"charge": -1, "method": "HSE06", "net_spin_μB": 1, "structure": "One Hf lies 0.87 Å beyond the sheet's outer plane of atoms, in line with a site of Se on the sheet's far side along the normal, with 3 Se at 2.50 Å and 3 Zr at 3.13 (×2) and 3.23 Å.", "largest_moments_μB": ["Zr 0.27", "Hf 0.19", "Zr 0.07", "Zr 0.06", "Zr 0.06", "Zr 0.06"], "Bader_charges_e": ["Hf +1.31"], "one_electron_levels_in_the_gap_eV": {"HSE06": ["0.16: up, filled, 38% on Zr, 37% on Se, 25% on Hf", "0.47: up, filled, 47% on Zr, 37% on Se, 16% on Hf", "0.54: up, filled, 49% on Zr, 35% on Se, 17% on Hf", "0.24: down, filled, 36% on Zr, 35% on Se, 29% on Hf", "0.66: down, filled, 50% on Zr, 34% on Se, 16% on Hf", "1.07: down, empty, 56% on Zr, 35% on Se, 8% on Hf"], "r²SCAN+rVV10 with spin–orbit coupling": ["0.02 (×2): filled", "0.28: filled", "0.32: filled", "0.44: filled", "0.57: empty"]}, "charge_correction_eV": 0.27, "nearest_atoms": ["Hf 0.00 0.00 2.51", "Se 2.10 1.15 1.79", "Se 0.05 -2.39 1.79", "Se -2.06 1.19 1.74", "Zr 0.04 2.05 0.14", "Zr -1.75 -1.06 0.13", "Zr 1.85 -1.07 0.08", "Se 0.02 -0.01 -1.58"]}, {"charge": -2, "method": "HSE06", "net_spin_μB": 0, "structure": "One Hf lies 0.87 Å beyond the sheet's outer plane of atoms, in line with a site of Se on the sheet's far side along the normal, with 3 Se at 2.50 Å and 3 Zr at 3.14 Å.", "Bader_charges_e": ["Hf +1.25"], "one_electron_levels_in_the_gap_eV": {"HSE06": ["0.23: filled, 39% on Zr, 34% on Se, 26% on Hf", "0.61 (×2): filled, 51% on Zr, 33% on Se, 16% on Hf"], "r²SCAN+rVV10 with spin–orbit coupling": ["0.02 (×2): filled", "0.38 (×4): filled"]}, "charge_correction_eV": 1.38, "nearest_atoms": ["Hf 0.00 0.00 2.51", "Se -2.06 1.19 1.76", "Se 2.07 1.19 1.78", "Se 0.00 -2.39 1.78", "Zr 1.80 -1.04 0.16", "Zr -1.78 -1.04 0.14", "Zr 0.01 2.06 0.14", "Se 0.02 -0.01 -1.57"]}], "lowest_neutral_shapes_of_the_search": [{"method": "r²SCAN+rVV10, roughly, in the small cell", "above_the_lowest_eV": 0.0, "net_spin_μB": 2, "structure": "One Hf lies 0.83 Å beyond the sheet's outer plane of atoms, in line with a site of Se on the sheet's far side along the normal, with 3 Se at 2.51 Å and 3 Zr at 3.15 (×2) and 3.17 Å."}, {"method": "r²SCAN+rVV10, roughly, in the small cell", "above_the_lowest_eV": 0.14, "net_spin_μB": 0, "structure": "One Hf lies 0.86 Å beyond the sheet's outer plane of atoms, in line with a site of Se on the sheet's far side along the normal, with 3 Se at 2.50 Å and 3 Zr at 3.07, 3.14 and 3.43 Å."}, {"method": "r²SCAN+rVV10, roughly, in the small cell", "above_the_lowest_eV": 0.6, "net_spin_μB": 2, "structure": "One Hf lies 1.10 Å beyond the sheet's outer plane of atoms, in line with a site of Zr along the normal, with 3 Se at 2.50 Å and 1 Zr at 2.80 Å."}], "run_times": ["r²SCAN+rVV10 single point in our DFT code (36 atoms): 15 s on 4 vCPUs (AMD EPYC).", "r²SCAN+rVV10 rough relaxations of the search, up to eight in turn, in our DFT code, 20 runs (37 atoms): 67 to 3,673 s each on 4 vCPUs (AMD EPYC 9755).", "relaxations with a learned potential, and not DFT (37 atoms): 6 s on one shared H100.", "r²SCAN+rVV10 single point in our DFT code, 7 runs (108 to 109 atoms): 42 to 424 s each on 16 vCPUs (AMD EPYC, AMD EPYC 9755, Intel Xeon 6975P-C).", "r²SCAN+rVV10 relaxation in our DFT code, 15 runs (109 atoms): 179 to 668 s each on 16 vCPUs (AMD EPYC 9755, Intel Xeon 6975P-C).", "HSE06 single point in our DFT code (108 atoms): 16 s on one H200.", "HSE06 relaxation in our DFT code, 17 runs (109 atoms): 14 to 52 s each on one H100.", "HSE06 search for a lower electronic state in our DFT code, 6 runs (109 atoms): 40 to 64 s each on one H100.", "r²SCAN+rVV10 search for a lower electronic state in our DFT code, 7 runs (109 atoms): 463 to 1,336 s each on 16 vCPUs (AMD EPYC 9755, Intel Xeon 6975P-C).", "screened hybrid single point in our DFT code (108 atoms): 32 s on one H200.", "screened hybrid single point with a search for a lower electronic state in our DFT code, 5 runs (109 atoms): 64 to 177 s each on one H100.", "rev-vdW-DF2 single point in our DFT code (108 atoms): 57 s on 16 vCPUs (AMD EPYC).", "rev-vdW-DF2 relaxation with a search for a lower electronic state in our DFT code, 5 runs (109 atoms): 161 to 773 s each on 16 vCPUs (AMD EPYC 9755, Intel Xeon 6975P-C, Intel Xeon Platinum 8488C).", "r²SCAN+rVV10 spin–orbit single point in our DFT code (108 atoms): 15 s on one H200.", "r²SCAN+rVV10 spin–orbit single point with a search for a lower electronic state in our DFT code, 5 runs (109 atoms): 26 to 73 s each on one H100."]}